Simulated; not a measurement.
{"formula": "NaYP2S6", "space_group": "P-1", "property": "refractive index and optical absorption", "method": {"name": "r²SCAN by independent particles, moved to HSE06's gap, without excitons, local fields, phonons or spin–orbit coupling", "program": "dft", "known_error": "In our tests on 54 crystals with direct gaps over 1.2 eV, it missed the refractive index measured below the gap by 3% on average, while Abbe numbers were about a quarter too high, and absorption near the edge was often only half the measured."}, "notes": ["Local fields, which are strong in a molecule or a molecular ion, would lower the index most along its bonds, and can halve the birefringence.", "The onsets share the error of HSE06's gap. In our tests on 150 semiconductors to which it gave 1 to 4 eV, HSE06 missed the measured gap by 0.3 eV on average, and was up to about 1 eV too narrow in ionic ones.", "Coordinates of k are in the reciprocal axes of the conventional cell.", "The remaining notes are on the crystal's structure and ground state.", "The gap in r²SCAN is typically 20 to 30% too narrow, by our tests."], "structure": {"cell": {"a": 6.937, "b": 7.16, "c": 9.172, "alpha": 87.09, "beta": 87.99, "gamma": 87.8}, "sites": [["Na", "2i", 0.0307, 0.1019, 0.2228], ["Y", "2i", 0.4781, 0.619, 0.248], ["P", "2i", 0.148, 0.5391, 0.5282], ["P", "2i", 0.4343, 0.8925, 0.9355], ["S", "2i", 0.1479, 0.5343, 0.7488], ["S", "2i", 0.1963, 0.7891, 0.4275], ["S", "2i", 0.2065, 0.8003, 0.0595], ["S", "2i", 0.3325, 0.3367, 0.4508], ["S", "2i", 0.3573, 0.317, 0.0617], ["S", "2i", 0.372, 0.0188, 0.7414]], "relaxed_in": "r²SCAN", "starting_structure": "a calculated one from the Open Quantum Materials Database"}, "values": {"refractive_index_at_long_wavelengths": 2.28, "electronic_permittivity": 5.21, "refractive_index_at_589_nm": 2.38, "refractive_index_at_589_nm_by_polarisation": {"at 48° from b": 2.28, "at 38° from a": 2.37, "at 36° from c": 2.5}, "birefringence_at_long_wavelengths": 0.204, "birefringence_at_589_nm": 0.227, "abbe_number": 17, "onset_of_direct_absorption_at_1_per_μm_eV": 3.75, "onset_above_band_gap_eV": 0.18, "onset_of_direct_absorption_at_10_per_μm_eV": 4.19, "direct_absorption_at_589_nm_per_μm": 0, "efficiency_of_an_ideal_solar_cell_0.5_μm_thick_by_direct_absorption_percent": 0.5}, "ground_state": {"method": "r²SCAN", "program": "dft", "energy_above_hull_meV_per_atom": 0, "magnetic_order": "none"}, "notes_on_the_results": {"notes": ["Every transition is moved up by 0.62 eV, which makes the least direct gap 3.61 eV, as in HSE06. The band gap in HSE06 is 3.57 eV, and without phonons nothing is absorbed between the two.", "The transition across r²SCAN's least direct gap, at the zone-boundary point k = (0.5, 0, 0.5), is weak: its Kane energy 2|p|²/m is 0.21 eV, as a mean over polarisations. The first transition at that point whose mean Kane energy is 1 eV or more lies 1.09 eV higher.", "Some polarisation reaches 1 per μm at 3.66 eV, and at 3.93 eV all of them do, a spread of 0.27 eV. The first polarisation lies at 20° from a and the last at 20° from b, 82° apart.", "Up to 11 eV, the mean ε₂, smoothed, has peaks of 8.1 at 5.8 eV and 6.3 at 9.0 eV."]}, "run_times": {"this_property": ["HSE06 single point with band energies (20 atoms, 24 k-points, bands at 5 k-points): 19 s on 32 vCPUs (AMD EPYC).", "r²SCAN single point with independent-particle optics, 2 runs (20 atoms, 36 k-points): 12 s (1 k-point for the optics, 49 empty bands) and 2.5 min (95 empty bands) on 16 vCPUs (AMD EPYC).", "Together these used 53 vCPU-minutes."]}}